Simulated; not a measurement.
{"formula": "BaSrNiO4", "space_group": "I4mm", "property": "Bader charges", "method": {"name": "r²SCAN+U (U = 2.4 eV on Ni), with Bader's analysis of the density", "program": "our DFT code", "known_error": "In our tests on over 100 crystals, our DFT code's and VASP's mean charges of an element differed by 0.01 e in the median, and by about 0.3 e at most, in perchlorates, where our DFT code's match a calculation with all the electrons."}, "notes": ["Sites are numbered by element in the order of the structure's list, and are given only where an element's atoms differ by 0.05 e or more.", "A Bader charge is not an oxidation state: in a salt it's usually smaller, and in an alloy it also counts how the atoms share the space.", "Our own script averages the atoms' charges, and gives any maximum of the density on a bond between two like atoms of a non-metal or metalloid to those atoms.", "Electrons between the atoms, as in an electride, count as an atom's unless the density has a maximum there.", "The remaining notes are on the crystal's structure and ground state.", "r²SCAN+U can choose the wrong magnetic order, or give one to a crystal that really has none."], "caution": "The crystal's structure or ground state is in some doubt; see the notes after the results.", "structure": {"cell": {"a": 3.913, "c": 12.684}, "sites": [["Ba", "2a", 0, 0, 0], ["Sr", "2a", 0, 0, 0.2814], ["Ni", "2a", 0, 0, 0.6445], ["O", "2a", 0, 0, 0.4912], ["O", "2a", 0, 0, 0.7951], ["O", "4b", 0, 0.5, 0.1503]], "relaxed_in": "r²SCAN+U (U = 2.4 eV on Ni)", "starting_structure": "a calculated one from the Alexandria database"}, "values": {"mean_charges_e": {"Ba": 1.54, "Sr": 1.6, "Ni": 1.46, "O": -1.15}, "charges_of_unlike_sites_e": {"O1": -1.21, "O2": -1.18, "O3": -1.11}, "mean_basin_volumes_Å3": {"Ba": 21.8, "Sr": 16.6, "Ni": 7.2, "O": 12.9}}, "ground_state": {"method": "r²SCAN+U", "program": "our DFT code", "energy_above_hull_meV_per_atom": 96, "magnetic_order": "ferrimagnetic"}, "notes_on_the_results": {"notes": ["The remaining notes are on the crystal's structure and ground state.", "The crystal comes out as a metal with its U, which suits insulators: a U favours moments, and an order of charges or orbitals that would open a gap can be missed."]}, "run_times": {"this_property": ["Our DFT code, r²SCAN+U single point with Bader charges (7 atoms, 972 k-points, spin-polarised): 45 s on 4 vCPUs (AMD EPYC)."]}}